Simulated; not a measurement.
{"material": "amorphous Zn₀.₈Si₀.₂O₁.₂ on GaN", "family": "amorphous insulators on GaN and silicon carbide", "design": {"channel": "GaN", "host": "Zn", "guest": "Si", "share": 0.2, "nitrogen": 0}, "what": "one periodic stack of amorphous Zn₀.₈Si₀.₂O₁.₂ and GaN(0001), with two interfaces", "formula": "Ga120Zn52H18N120O87Si13", "method": "Quenched from the melt with the learned potential PET-MAD, and partly relaxed in r²SCAN with the channel's inner planes held. The barriers use this stack's line-up, HSE06 edges for the channel, and dielectric-dependent PBE0 edges for the vibrating glass. The channel is two mirrored halves, whose backs are capped with hydrogen and face each other across a gap.", "check_against_measurements": {"summary": "Barriers for holes were compared with 18 photoemission values from three groups, mostly of simple oxides on GaN. A change of insulator within one group's values was 0.63 eV off, against 1.03 eV for predicting no change, but among the metal oxides alone it was hardly better than predicting no change. Barriers for electrons failed the same check (1.6 eV off, no better than no change), and oxynitrides, the interface's own dipole and the other properties are unchecked.", "properties": {"barrier for holes": {"bar": "missed, with an error in a change of 0.63 eV, where 0.5 was allowed and predicting no change gives 1.03", "least_change_taken_as_resolved": "0.65 eV"}}, "failed": {"barrier for electrons": "an error in a change of 1.63 eV, against a bar of 0.50 and 1.60 for predicting no change"}}, "known_limit": "Against 12 measured cases on GaN and SiC, ten of this method's conduction edges were within about 0.8 eV, as often high as low. MgO's was about 3 eV too low, and that of an oxide of Al and Ti 1.5 eV too high. So a change in the barrier for electrons between insulators was no better than predicting none.", "caveats": ["By our own rule, a cell is partly crystallised if its cations' strongest Bragg peak is over half a perfect crystal's. Glassy ones have 0.15 to 0.4 of it, and some lie between.", "The hybrid's gaps of these glasses can miss those of real films by about 2 eV either way. Silica's is 9.9 eV against a measured 8.9 (Afanas'ev and Stesmans, 2000), and MgO's barriers on GaN are 2.3 eV for holes and 0.1 for electrons, against a measured 1.2 and 2.8 (Supardan and colleagues, 2019)."], "against_photoemission": "This very pair wasn't compared. In the check's ZnO on GaN, the barrier for holes is 0.71 eV below one group's measured value. This design may miss by another amount.", "quench_ps": 14.1, "partly_crystallised": false, "strongest_bragg_peak_of_the_cations": 0.215, "barriers_ev": {"electrons": 0.246, "holes": 0.996}, "r2scan_gap_at_one_k_point_ev": 2.083, "largest_force_left_ev_angstrom": 0.066, "structure_from_learned_potential": {"lattice_angstrom": [[9.567, 5.524, 0.0], [-9.567, 5.524, 0.0], [0.0, 0.0, 49.107]], "sites_fractional": [["Ga", 0.9935, 0.5016, 0.5715], ["Ga", 0.1662, 0.837, 0.5714], ["Ga", 0.0032, 0.0006, 0.5709], ["Ga", 0.1674, 0.3391, 0.571], ["Ga", 0.3301, 0.6675, 0.5724], ["Ga", 0.3376, 0.1701, 0.5705], ["Ga", 0.5018, 0.4986, 0.5722], ["Ga", 0.6662, 0.8337, 0.5715], ["Ga", 0.4947, 0.9958, 0.5713], ["Ga", 0.6663, 0.3274, 0.5708], ["Ga", 0.8329, 0.6664, 0.5705], ["Ga", 0.8324, 0.1621, 0.5706], ["N", 0.1623, 0.6663, 0.559], ["N", 0.3318, 0.0012, 0.5576], ["N", 0.1687, 0.171, 0.5584], ["N", 0.3364, 0.5028, 0.5589], ["N", 0.4977, 0.8307, 0.5585], ["N", 0.5032, 0.3352, 0.5579], ["N", 0.6661, 0.6659, 0.5586], ["N", 0.8356, 0.999, 0.5579], ["N", 0.6658, 0.1606, 0.5578], ["N", 0.8297, 0.4986, 0.5578], ["N", 0.9987, 0.8327, 0.558], ["N", 0.9974, 0.3357, 0.5591], ["Ga", 0.1663, 0.6667, 0.5189], ["Ga", 0.3333, 0.0002, 0.5183], ["Ga", 0.1671, 0.1673, 0.5186], ["Ga", 0.3343, 0.5008, 0.5189], ["Ga", 0.4997, 0.8329, 0.5188], ["Ga", 0.5005, 0.3339, 0.5184], ["Ga", 0.6663, 0.6664, 0.5187], ["Ga", 0.8336, 0.9997, 0.5184], ["Ga", 0.6663, 0.1656, 0.5184], ["Ga", 0.8329, 0.4997, 0.5183], ["Ga", 0.0001, 0.8333, 0.5184], ["Ga", 0.9996, 0.3338, 0.5187], ["N", 0.0, 0.5, 0.5054], ["N", 0.1667, 0.8333, 0.5054], ["N", 0.0, 0.0, 0.5054], ["N", 0.1667, 0.3333, 0.5054], ["N", 0.3333, 0.6667, 0.5054], ["N", 0.3333, 0.1667, 0.5054], ["N", 0.5, 0.5, 0.5054], ["N", 0.6667, 0.8333, 0.5054], ["N", 0.5, 0.0, 0.5054], ["N", 0.6667, 0.3333, 0.5054], ["N", 0.8333, 0.6667, 0.5054], ["N", 0.8333, 0.1667, 0.5054], ["Ga", 0.0, 0.5, 0.4656], ["Ga", 0.1667, 0.8333, 0.4656], ["Ga", 0.0, 0.0, 0.4656], ["Ga", 0.1667, 0.3333, 0.4656], ["Ga", 0.3333, 0.6667, 0.4656], ["Ga", 0.3333, 0.1667, 0.4656], ["Ga", 0.5, 0.5, 0.4656], ["Ga", 0.6667, 0.8333, 0.4656], ["Ga", 0.5, 0.0, 0.4656], ["Ga", 0.6667, 0.3333, 0.4656], ["Ga", 0.8333, 0.6667, 0.4656], ["Ga", 0.8333, 0.1667, 0.4656], ["N", 0.1667, 0.6667, 0.4525], ["N", 0.3333, 1.0, 0.4525], ["N", 0.1667, 0.1667, 0.4525], ["N", 0.3333, 0.5, 0.4525], ["N", 0.5, 0.8333, 0.4525], ["N", 0.5, 0.3333, 0.4525], ["N", 0.6667, 0.6667, 0.4525], ["N", 0.8333, 1.0, 0.4525], ["N", 0.6667, 0.1667, 0.4525], ["N", 0.8333, 0.5, 0.4525], ["N", 0.0, 0.8333, 0.4525], ["N", 1.0, 0.3333, 0.4525], ["Ga", 0.1667, 0.6667, 0.4127], ["Ga", 0.3333, 1.0, 0.4127], ["Ga", 0.1667, 0.1667, 0.4127], ["Ga", 0.3333, 0.5, 0.4127], ["Ga", 0.5, 0.8333, 0.4127], ["Ga", 0.5, 0.3333, 0.4127], ["Ga", 0.6667, 0.6667, 0.4127], ["Ga", 0.8333, 1.0, 0.4127], ["Ga", 0.6667, 0.1667, 0.4127], ["Ga", 0.8333, 0.5, 0.4127], ["Ga", 0.0, 0.8333, 0.4127], ["Ga", 1.0, 0.3333, 0.4127], ["N", 0.0, 0.5, 0.3997], ["N", 0.1667, 0.8333, 0.3997], ["N", 0.0, 0.0, 0.3997], ["N", 0.1667, 0.3333, 0.3997], ["N", 0.3333, 0.6667, 0.3997], ["N", 0.3333, 0.1667, 0.3997], ["N", 0.5, 0.5, 0.3997], ["N", 0.6667, 0.8333, 0.3997], ["N", 0.5, 0.0, 0.3997], ["N", 0.6667, 0.3333, 0.3997], ["N", 0.8333, 0.6667, 0.3997], ["N", 0.8333, 0.1667, 0.3997], ["Ga", 0.0, 0.5, 0.3598], ["Ga", 0.1667, 0.8333, 0.3598], ["Ga", 0.0, 0.0, 0.3598], ["Ga", 0.1667, 0.3333, 0.3598], ["Ga", 0.3333, 0.6667, 0.3598], ["Ga", 0.3333, 0.1667, 0.3598], ["Ga", 0.5, 0.5, 0.3598], ["Ga", 0.6667, 0.8333, 0.3598], ["Ga", 0.5, 0.0, 0.3598], ["Ga", 0.6667, 0.3333, 0.3598], ["Ga", 0.8333, 0.6667, 0.3598], ["Ga", 0.8333, 0.1667, 0.3598], ["N", 0.1667, 0.6667, 0.3468], ["N", 0.3333, 1.0, 0.3468], ["N", 0.1667, 0.1667, 0.3468], ["N", 0.3333, 0.5, 0.3468], ["N", 0.5, 0.8333, 0.3468], ["N", 0.5, 0.3333, 0.3468], ["N", 0.6667, 0.6667, 0.3468], ["N", 0.8333, 1.0, 0.3468], ["N", 0.6667, 0.1667, 0.3468], ["N", 0.8333, 0.5, 0.3468], ["N", 0.0, 0.8333, 0.3468], ["N", 1.0, 0.3333, 0.3468], ["H", 0.3333, 1.0, 0.326], ["H", 0.1667, 0.1667, 0.326], ["H", 0.3333, 0.5, 0.326], ["H", 0.5, 0.8333, 0.326], ["H", 0.6667, 0.6667, 0.326], ["H", 0.6667, 0.1667, 0.326], ["H", 0.8333, 0.5, 0.326], ["H", 0.0, 0.8333, 0.326], ["H", 1.0, 0.3333, 0.326], ["Ga", 0.0002, 0.4969, 0.0001], ["Ga", 0.169, 0.8377, 0.9968], ["Ga", 0.001, 0.9993, 1.0], ["Ga", 0.1658, 0.3307, 0.0002], ["Ga", 0.3342, 0.6655, 0.0009], ["Ga", 0.3369, 0.1687, 0.0001], ["Ga", 0.5044, 0.5008, 0.0005], ["Ga", 0.6697, 0.8313, 0.0017], ["Ga", 0.5006, 0.9952, 0.0013], ["Ga", 0.6641, 0.3306, 0.0007], ["Ga", 0.8373, 0.6644, 0.9978], ["Ga", 0.8349, 0.1656, 0.0008], ["N", 0.1661, 0.6677, 0.0114], ["N", 0.3362, 0.0012, 0.0123], ["N", 0.169, 0.1663, 0.0128], ["N", 0.3337, 0.4978, 0.0124], ["N", 0.5005, 0.8299, 0.0145], ["N", 0.5009, 0.3327, 0.0143], ["N", 0.6723, 0.6658, 0.0131], ["N", 0.8346, 0.0003, 0.0134], ["N", 0.6672, 0.1649, 0.0128], ["N", 0.8332, 0.4964, 0.0122], ["N", 0.0023, 0.8325, 0.0124], ["N", 0.0009, 0.3324, 0.0139], ["Ga", 0.1665, 0.6677, 0.0521], ["Ga", 0.3331, 0.9999, 0.0524], ["Ga", 0.167, 0.1665, 0.0527], ["Ga", 0.3335, 0.4995, 0.0527], ["Ga", 0.5002, 0.8329, 0.0536], ["Ga", 0.4999, 0.333, 0.0533], ["Ga", 0.6681, 0.6664, 0.0527], ["Ga", 0.8339, 0.0002, 0.0531], ["Ga", 0.6669, 0.1666, 0.0529], ["Ga", 0.8333, 0.5001, 0.0524], ["Ga", 0.0005, 0.8329, 0.0521], ["Ga", 0.0003, 0.3334, 0.0532], ["N", 0.0, 0.5, 0.0659], ["N", 0.1667, 0.8333, 0.0659], ["N", 0.0, 0.0, 0.0659], ["N", 0.1667, 0.3333, 0.0659], ["N", 0.3333, 0.6667, 0.0659], ["N", 0.3333, 0.1667, 0.0659], ["N", 0.5, 0.5, 0.0659], ["N", 0.6667, 0.8333, 0.0659], ["N", 0.5, 0.0, 0.0659], ["N", 0.6667, 0.3333, 0.0659], ["N", 0.8333, 0.6667, 0.0659], ["N", 0.8333, 0.1667, 0.0659], ["Ga", 0.0, 0.5, 0.1058], ["Ga", 0.1667, 0.8333, 0.1058], ["Ga", 0.0, 0.0, 0.1058], ["Ga", 0.1667, 0.3333, 0.1058], ["Ga", 0.3333, 0.6667, 0.1058], ["Ga", 0.3333, 0.1667, 0.1058], ["Ga", 0.5, 0.5, 0.1058], ["Ga", 0.6667, 0.8333, 0.1058], ["Ga", 0.5, 0.0, 0.1058], ["Ga", 0.6667, 0.3333, 0.1058], ["Ga", 0.8333, 0.6667, 0.1058], ["Ga", 0.8333, 0.1667, 0.1058], ["N", 0.1667, 0.6667, 0.1188], ["N", 0.3333, 1.0, 0.1188], ["N", 0.1667, 0.1667, 0.1188], ["N", 0.3333, 0.5, 0.1188], ["N", 0.5, 0.8333, 0.1188], ["N", 0.5, 0.3333, 0.1188], ["N", 0.6667, 0.6667, 0.1188], ["N", 0.8333, 1.0, 0.1188], ["N", 0.6667, 0.1667, 0.1188], ["N", 0.8333, 0.5, 0.1188], ["N", 0.0, 0.8333, 0.1188], ["N", 1.0, 0.3333, 0.1188], ["Ga", 0.1667, 0.6667, 0.1587], ["Ga", 0.3333, 1.0, 0.1587], ["Ga", 0.1667, 0.1667, 0.1587], ["Ga", 0.3333, 0.5, 0.1587], ["Ga", 0.5, 0.8333, 0.1587], ["Ga", 0.5, 0.3333, 0.1587], ["Ga", 0.6667, 0.6667, 0.1587], ["Ga", 0.8333, 1.0, 0.1587], ["Ga", 0.6667, 0.1667, 0.1587], ["Ga", 0.8333, 0.5, 0.1587], ["Ga", 0.0, 0.8333, 0.1587], ["Ga", 1.0, 0.3333, 0.1587], ["N", 0.0, 0.5, 0.1717], ["N", 0.1667, 0.8333, 0.1717], ["N", 0.0, 0.0, 0.1717], ["N", 0.1667, 0.3333, 0.1717], ["N", 0.3333, 0.6667, 0.1717], ["N", 0.3333, 0.1667, 0.1717], ["N", 0.5, 0.5, 0.1717], ["N", 0.6667, 0.8333, 0.1717], ["N", 0.5, 0.0, 0.1717], ["N", 0.6667, 0.3333, 0.1717], ["N", 0.8333, 0.6667, 0.1717], ["N", 0.8333, 0.1667, 0.1717], ["Ga", 0.0, 0.5, 0.2116], ["Ga", 0.1667, 0.8333, 0.2116], ["Ga", 0.0, 0.0, 0.2116], ["Ga", 0.1667, 0.3333, 0.2116], ["Ga", 0.3333, 0.6667, 0.2116], ["Ga", 0.3333, 0.1667, 0.2116], ["Ga", 0.5, 0.5, 0.2116], ["Ga", 0.6667, 0.8333, 0.2116], ["Ga", 0.5, 0.0, 0.2116], ["Ga", 0.6667, 0.3333, 0.2116], ["Ga", 0.8333, 0.6667, 0.2116], ["Ga", 0.8333, 0.1667, 0.2116], ["N", 0.1667, 0.6667, 0.2246], ["N", 0.3333, 1.0, 0.2246], ["N", 0.1667, 0.1667, 0.2246], ["N", 0.3333, 0.5, 0.2246], ["N", 0.5, 0.8333, 0.2246], ["N", 0.5, 0.3333, 0.2246], ["N", 0.6667, 0.6667, 0.2246], ["N", 0.8333, 1.0, 0.2246], ["N", 0.6667, 0.1667, 0.2246], ["N", 0.8333, 0.5, 0.2246], ["N", 0.0, 0.8333, 0.2246], ["N", 1.0, 0.3333, 0.2246], ["H", 0.3333, 1.0, 0.2454], ["H", 0.1667, 0.1667, 0.2454], ["H", 0.3333, 0.5, 0.2454], ["H", 0.5, 0.8333, 0.2454], ["H", 0.6667, 0.6667, 0.2454], ["H", 0.6667, 0.1667, 0.2454], ["H", 0.8333, 0.5, 0.2454], ["H", 0.0, 0.8333, 0.2454], ["H", 1.0, 0.3333, 0.2454], ["Zn", 0.8872, 0.3024, 0.6955], ["Si", 0.1854, 0.1787, 0.8774], ["O", 0.8367, 0.6564, 0.6089], ["Zn", 0.8899, 0.8367, 0.9435], ["O", 0.4153, 0.0132, 0.7689], ["Zn", 0.3483, 0.0441, 0.7329], ["O", 0.9736, 0.5693, 0.8295], ["O", 0.1335, 0.305, 0.7027], ["O", 0.0225, 0.0112, 0.6087], ["Zn", 0.1817, 0.1878, 0.6195], ["O", 0.6671, 0.3054, 0.6076], ["Zn", 0.0392, 0.872, 0.6388], ["O", 0.6419, 0.1342, 0.9081], ["O", 0.7245, 0.0281, 0.7721], ["Zn", 0.5042, 0.2974, 0.8426], ["Zn", 0.8506, 0.5332, 0.8635], ["O", 0.8526, 0.6154, 0.7134], ["Zn", 0.1169, 0.029, 0.7923], ["O", 0.2195, 0.8418, 0.7242], ["Zn", 0.0359, 0.6683, 0.7216], ["Zn", 0.2783, 0.8858, 0.6863], ["Zn", 0.1607, 0.1344, 0.9443], ["O", 0.5411, 0.4944, 0.7672], ["O", 0.4891, 0.213, 0.6598], ["O", 0.8438, 0.1959, 0.9625], ["O", 0.5237, 0.4835, 0.9641], ["Zn", 0.6089, 0.7699, 0.893], ["O", 0.1269, 0.3144, 0.9628], ["O", 0.2003, 0.8811, 0.961], ["O", 0.6219, 0.3008, 0.9628], ["O", 0.5708, 0.279, 0.78], ["Zn", 0.5336, 0.9377, 0.7814], ["Zn", 0.9859, 0.3342, 0.6227], ["O", 0.9774, 0.2841, 0.6618], ["O", 0.5653, 0.4852, 0.7098], ["O", 0.6524, 0.8375, 0.6969], ["O", 0.6042, 0.4697, 0.8177], ["O", 0.8357, 0.1524, 0.6094], ["Zn", 0.1286, 0.1653, 0.7277], ["O", 0.9983, 0.4675, 0.9619], ["Si", 0.2692, 0.6132, 0.6855], ["O", 0.5247, 0.3677, 0.9183], ["O", 0.853, 0.7171, 0.857], ["Zn", 0.7198, 0.6169, 0.7376], ["Zn", 0.284, 0.6408, 0.9251], ["O", 0.2174, 0.1973, 0.9091], ["O", 0.4634, 0.0442, 0.7009], ["O", 0.1709, 0.8508, 0.6088], ["O", 0.5632, 0.5802, 0.8798], ["O", 0.3506, 0.2095, 0.9621], ["Si", 0.503, 0.3404, 0.9509], ["Zn", 0.4053, 0.3747, 0.7373], ["O", 0.0644, 0.0308, 0.8636], ["Zn", 0.5414, 0.7757, 0.729], ["O", 0.412, 0.1245, 0.8193], ["O", 0.4377, 0.7547, 0.7619], ["O", 0.3373, 0.2673, 0.863], ["O", 0.3485, 0.1862, 0.6085], ["Zn", 0.8538, 0.9087, 0.6913], ["Si", 0.5706, 0.1495, 0.6781], ["Zn", 0.1629, 0.6371, 0.8504], ["Si", 0.1351, 0.3205, 0.6708], ["O", 0.777, 0.7897, 0.9102], ["Zn", 0.698, 0.5825, 0.9069], ["O", 0.3325, 0.9532, 0.9122], ["O", 0.4661, 0.89, 0.8184], ["O", 0.6195, 0.057, 0.6594], ["Zn", 0.8144, 0.9611, 0.75], ["Zn", 0.3384, 0.0178, 0.6254], ["O", 0.326, 0.7566, 0.6674], ["O", 0.2896, 0.1555, 0.7748], ["O", 0.3037, 0.652, 0.6094], ["Zn", 0.6813, 0.6825, 0.6277], ["Zn", 0.2663, 0.746, 0.7535], ["Si", 0.1906, 0.856, 0.9278], ["Zn", 0.7232, 0.4719, 0.689], ["Zn", 0.1284, 0.4333, 0.7308], ["Zn", 0.1037, 0.304, 0.7833], ["O", 0.5329, 0.6709, 0.6524], ["Zn", 0.9465, 0.8559, 0.8866], ["O", 0.2222, 0.9758, 0.6597], ["Si", 0.1003, 0.3914, 0.891], ["O", 0.5296, 0.9745, 0.964], ["O", 0.0289, 0.1295, 0.8032], ["Zn", 0.5416, 0.3459, 0.6272], ["Si", 0.5194, 0.8273, 0.9533], ["Zn", 0.9751, 0.1226, 0.8421], ["O", 0.8637, 0.6656, 0.9609], ["O", 0.0185, 0.6755, 0.6482], ["Zn", 0.5551, 0.8553, 0.663], ["Zn", 0.9893, 0.6511, 0.7923], ["O", 0.7444, 0.4931, 0.6494], ["O", 0.4812, 0.9915, 0.6085], ["Zn", 0.3723, 0.5451, 0.6272], ["O", 0.5814, 0.7283, 0.8212], ["O", 0.655, 0.824, 0.9642], ["Zn", 0.5532, 0.6758, 0.7826], ["O", 0.8215, 0.5089, 0.9052], ["Zn", 0.6693, 0.3055, 0.8965], ["O", 0.9974, 0.0088, 0.963], ["Zn", 0.6592, 0.1534, 0.9455], ["Zn", 0.3387, 0.9431, 0.8339], ["Zn", 0.9449, 0.5818, 0.9363], ["Zn", 0.5442, 0.6121, 0.6878], ["O", 0.1999, 0.2314, 0.6579], ["O", 0.2194, 0.3523, 0.7526], ["O", 0.1933, 0.8242, 0.8556], ["O", 0.8751, 0.879, 0.6545], ["Zn", 0.825, 0.143, 0.8003], ["O", 0.509, 0.4959, 0.6107], ["Zn", 0.8496, 0.9888, 0.6251], ["Si", 0.4739, 0.7705, 0.8372], ["O", 0.3237, 0.6329, 0.8398], ["Si", 0.8832, 0.5684, 0.63], ["O", 0.7931, 0.5214, 0.7756], ["O", 0.1403, 0.6882, 0.9233], ["O", 0.3101, 0.186, 0.7177], ["O", 0.2393, 0.4886, 0.6626], ["Si", 0.6308, 0.4443, 0.7865], ["O", 0.9261, 0.3295, 0.7327], ["O", 0.7079, 0.2845, 0.6907], ["O", 0.6854, 0.8383, 0.6083], ["O", 0.4949, 0.8041, 0.9206], ["O", 0.9515, 0.0007, 0.7241], ["O", 0.9971, 0.3246, 0.9178], ["O", 0.9605, 0.3473, 0.7927], ["O", 0.6777, 0.3566, 0.8597], ["O", 0.067, 0.847, 0.8007], ["Zn", 0.8955, 0.4171, 0.7625], ["O", 0.1018, 0.2694, 0.8719], ["O", 0.1613, 0.348, 0.609], ["O", 0.8403, 0.1773, 0.838], ["O", 0.3693, 0.6933, 0.9637], ["Si", 0.4187, 0.1416, 0.7862], ["O", 0.689, 0.7601, 0.7526], ["O", 0.0736, 0.6165, 0.76], ["Zn", 0.654, 0.626, 0.8434], ["Zn", 0.3066, 0.1612, 0.6781], ["O", 0.1259, 0.5674, 0.702], ["O", 0.5377, 0.8497, 0.8668], ["Zn", 0.0298, 0.8059, 0.8383], ["Zn", 0.4894, 0.958, 0.896], ["O", 0.0584, 0.8751, 0.9181], ["Zn", 0.3993, 0.4144, 0.8942], ["Zn", 0.1935, 0.7093, 0.6293], ["O", 0.3817, 0.6182, 0.7072], ["O", 0.2603, 0.4875, 0.9026], ["Zn", 0.9255, 0.3745, 0.8333], ["Si", 0.9942, 0.3238, 0.9507], ["O", 0.0396, 0.4665, 0.8718], ["Zn", 0.6577, 0.1362, 0.6218], ["O", 0.9555, 0.49, 0.6112]]}, "structure_after_r2scan": {"lattice_angstrom": [[9.567, 5.524, 0.0], [-9.567, 5.524, 0.0], [0.0, 0.0, 49.107]], "sites_fractional": [["Ga", 0.993, 0.5029, 0.5716], ["Ga", 0.1664, 0.8384, 0.5718], ["Ga", 0.0032, 0.0017, 0.5713], ["Ga", 0.1667, 0.3398, 0.5713], ["Ga", 0.3294, 0.6682, 0.5727], ["Ga", 0.3368, 0.1713, 0.5709], ["Ga", 0.5008, 0.4997, 0.5723], ["Ga", 0.667, 0.8351, 0.5716], ["Ga", 0.4946, 0.9972, 0.5716], ["Ga", 0.6656, 0.3287, 0.571], ["Ga", 0.8328, 0.6676, 0.5704], ["Ga", 0.832, 0.163, 0.5709], ["N", 0.1621, 0.6675, 0.5592], ["N", 0.3319, 0.0027, 0.5578], ["N", 0.1684, 0.1721, 0.5585], ["N", 0.3356, 0.5038, 0.559], ["N", 0.4976, 0.8318, 0.5589], ["N", 0.5026, 0.3363, 0.5581], ["N", 0.6657, 0.6667, 0.5586], ["N", 0.8359, 0.0005, 0.558], ["N", 0.6656, 0.162, 0.558], ["N", 0.8293, 0.4997, 0.5579], ["N", 0.999, 0.8341, 0.5582], ["N", 0.9969, 0.3368, 0.5592], ["Ga", 0.1662, 0.6669, 0.5191], ["Ga", 0.3333, 0.0004, 0.5185], ["Ga", 0.167, 0.1674, 0.5187], ["Ga", 0.3342, 0.501, 0.519], ["Ga", 0.4996, 0.8331, 0.519], ["Ga", 0.5004, 0.3341, 0.5186], ["Ga", 0.6662, 0.6665, 0.5188], ["Ga", 0.8338, 0.9999, 0.5185], ["Ga", 0.6663, 0.1656, 0.5186], ["Ga", 0.8328, 0.4998, 0.5183], ["Ga", 0.0002, 0.8336, 0.5186], ["Ga", 0.9995, 0.3339, 0.5188], ["N", 0.0, 0.5, 0.5054], ["N", 0.1667, 0.8333, 0.5054], ["N", 0.0, 0.0, 0.5054], ["N", 0.1667, 0.3333, 0.5054], ["N", 0.3333, 0.6667, 0.5054], ["N", 0.3333, 0.1667, 0.5054], ["N", 0.5, 0.5, 0.5054], ["N", 0.6667, 0.8333, 0.5054], ["N", 0.5, 0.0, 0.5054], ["N", 0.6667, 0.3333, 0.5054], ["N", 0.8333, 0.6667, 0.5054], ["N", 0.8333, 0.1667, 0.5054], ["Ga", 0.0, 0.5, 0.4656], ["Ga", 0.1667, 0.8333, 0.4656], ["Ga", 0.0, 0.0, 0.4656], ["Ga", 0.1667, 0.3333, 0.4656], ["Ga", 0.3333, 0.6667, 0.4656], ["Ga", 0.3333, 0.1667, 0.4656], ["Ga", 0.5, 0.5, 0.4656], ["Ga", 0.6667, 0.8333, 0.4656], ["Ga", 0.5, 0.0, 0.4656], ["Ga", 0.6667, 0.3333, 0.4656], ["Ga", 0.8333, 0.6667, 0.4656], ["Ga", 0.8333, 0.1667, 0.4656], ["N", 0.1667, 0.6667, 0.4525], ["N", 0.3333, 1.0, 0.4525], ["N", 0.1667, 0.1667, 0.4525], ["N", 0.3333, 0.5, 0.4525], ["N", 0.5, 0.8333, 0.4525], ["N", 0.5, 0.3333, 0.4525], ["N", 0.6667, 0.6667, 0.4525], ["N", 0.8333, 1.0, 0.4525], ["N", 0.6667, 0.1667, 0.4525], ["N", 0.8333, 0.5, 0.4525], ["N", 0.0, 0.8333, 0.4525], ["N", 1.0, 0.3333, 0.4525], ["Ga", 0.1667, 0.6667, 0.4127], ["Ga", 0.3333, 1.0, 0.4127], ["Ga", 0.1667, 0.1667, 0.4127], ["Ga", 0.3333, 0.5, 0.4127], ["Ga", 0.5, 0.8333, 0.4127], ["Ga", 0.5, 0.3333, 0.4127], ["Ga", 0.6667, 0.6667, 0.4127], ["Ga", 0.8333, 1.0, 0.4127], ["Ga", 0.6667, 0.1667, 0.4127], ["Ga", 0.8333, 0.5, 0.4127], ["Ga", 0.0, 0.8333, 0.4127], ["Ga", 1.0, 0.3333, 0.4127], ["N", 0.0, 0.5, 0.3997], ["N", 0.1667, 0.8333, 0.3997], ["N", 0.0, 0.0, 0.3997], ["N", 0.1667, 0.3333, 0.3997], ["N", 0.3333, 0.6667, 0.3997], ["N", 0.3333, 0.1667, 0.3997], ["N", 0.5, 0.5, 0.3997], ["N", 0.6667, 0.8333, 0.3997], ["N", 0.5, 0.0, 0.3997], ["N", 0.6667, 0.3333, 0.3997], ["N", 0.8333, 0.6667, 0.3997], ["N", 0.8333, 0.1667, 0.3997], ["Ga", 0.0, 0.5, 0.3598], ["Ga", 0.1667, 0.8333, 0.3598], ["Ga", 0.0, 0.0, 0.3598], ["Ga", 0.1667, 0.3333, 0.3598], ["Ga", 0.3333, 0.6667, 0.3598], ["Ga", 0.3333, 0.1667, 0.3598], ["Ga", 0.5, 0.5, 0.3598], ["Ga", 0.6667, 0.8333, 0.3598], ["Ga", 0.5, 0.0, 0.3598], ["Ga", 0.6667, 0.3333, 0.3598], ["Ga", 0.8333, 0.6667, 0.3598], ["Ga", 0.8333, 0.1667, 0.3598], ["N", 0.1667, 0.6667, 0.3468], ["N", 0.3333, 1.0, 0.3468], ["N", 0.1667, 0.1667, 0.3468], ["N", 0.3333, 0.5, 0.3468], ["N", 0.5, 0.8333, 0.3468], ["N", 0.5, 0.3333, 0.3468], ["N", 0.6667, 0.6667, 0.3468], ["N", 0.8333, 1.0, 0.3468], ["N", 0.6667, 0.1667, 0.3468], ["N", 0.8333, 0.5, 0.3468], ["N", 0.0, 0.8333, 0.3468], ["N", 1.0, 0.3333, 0.3468], ["H", 0.3333, 1.0, 0.326], ["H", 0.1667, 0.1667, 0.326], ["H", 0.3333, 0.5, 0.326], ["H", 0.5, 0.8333, 0.326], ["H", 0.6667, 0.6667, 0.326], ["H", 0.6667, 0.1667, 0.326], ["H", 0.8333, 0.5, 0.326], ["H", 0.0, 0.8333, 0.326], ["H", 1.0, 0.3333, 0.326], ["Ga", 0.9987, 0.4963, 0.9999], ["Ga", 0.1693, 0.8375, 0.997], ["Ga", 0.0007, 0.9995, 0.9995], ["Ga", 0.1649, 0.3314, 0.9997], ["Ga", 0.3336, 0.6649, 0.0009], ["Ga", 0.3353, 0.1683, 0.9996], ["Ga", 0.5028, 0.4997, 0.0009], ["Ga", 0.6693, 0.8312, 0.0024], ["Ga", 0.501, 0.9955, 0.001], ["Ga", 0.6625, 0.3302, 0.0003], ["Ga", 0.837, 0.6638, 0.998], ["Ga", 0.8349, 0.1666, 0.0004], ["N", 0.1657, 0.6672, 0.0113], ["N", 0.3364, 0.0013, 0.0122], ["N", 0.168, 0.1664, 0.0125], ["N", 0.333, 0.4978, 0.0126], ["N", 0.5003, 0.8301, 0.0145], ["N", 0.4996, 0.3314, 0.0143], ["N", 0.6716, 0.6654, 0.0131], ["N", 0.8345, 0.001, 0.0132], ["N", 0.667, 0.1652, 0.0126], ["N", 0.8319, 0.4958, 0.0122], ["N", 0.0024, 0.8325, 0.0123], ["N", 0.9999, 0.3325, 0.0139], ["Ga", 0.1662, 0.6674, 0.0521], ["Ga", 0.3332, 0.0001, 0.0523], ["Ga", 0.1669, 0.1667, 0.0524], ["Ga", 0.3331, 0.4994, 0.0526], ["Ga", 0.5, 0.833, 0.0536], ["Ga", 0.4997, 0.3327, 0.0533], ["Ga", 0.668, 0.6661, 0.0528], ["Ga", 0.8341, 0.0007, 0.053], ["Ga", 0.6669, 0.1668, 0.0527], ["Ga", 0.833, 0.4998, 0.0524], ["Ga", 0.0004, 0.833, 0.052], ["Ga", 0.0001, 0.3334, 0.0531], ["N", 0.0, 0.5, 0.0659], ["N", 0.1667, 0.8333, 0.0659], ["N", 0.0, 0.0, 0.0659], ["N", 0.1667, 0.3333, 0.0659], ["N", 0.3333, 0.6667, 0.0659], ["N", 0.3333, 0.1667, 0.0659], ["N", 0.5, 0.5, 0.0659], ["N", 0.6667, 0.8333, 0.0659], ["N", 0.5, 0.0, 0.0659], ["N", 0.6667, 0.3333, 0.0659], ["N", 0.8333, 0.6667, 0.0659], ["N", 0.8333, 0.1667, 0.0659], ["Ga", 0.0, 0.5, 0.1058], ["Ga", 0.1667, 0.8333, 0.1058], ["Ga", 0.0, 0.0, 0.1058], ["Ga", 0.1667, 0.3333, 0.1058], ["Ga", 0.3333, 0.6667, 0.1058], ["Ga", 0.3333, 0.1667, 0.1058], ["Ga", 0.5, 0.5, 0.1058], ["Ga", 0.6667, 0.8333, 0.1058], ["Ga", 0.5, 0.0, 0.1058], ["Ga", 0.6667, 0.3333, 0.1058], ["Ga", 0.8333, 0.6667, 0.1058], ["Ga", 0.8333, 0.1667, 0.1058], ["N", 0.1667, 0.6667, 0.1188], ["N", 0.3333, 1.0, 0.1188], ["N", 0.1667, 0.1667, 0.1188], ["N", 0.3333, 0.5, 0.1188], ["N", 0.5, 0.8333, 0.1188], ["N", 0.5, 0.3333, 0.1188], ["N", 0.6667, 0.6667, 0.1188], ["N", 0.8333, 1.0, 0.1188], ["N", 0.6667, 0.1667, 0.1188], ["N", 0.8333, 0.5, 0.1188], ["N", 0.0, 0.8333, 0.1188], ["N", 1.0, 0.3333, 0.1188], ["Ga", 0.1667, 0.6667, 0.1587], ["Ga", 0.3333, 1.0, 0.1587], ["Ga", 0.1667, 0.1667, 0.1587], ["Ga", 0.3333, 0.5, 0.1587], ["Ga", 0.5, 0.8333, 0.1587], ["Ga", 0.5, 0.3333, 0.1587], ["Ga", 0.6667, 0.6667, 0.1587], ["Ga", 0.8333, 1.0, 0.1587], ["Ga", 0.6667, 0.1667, 0.1587], ["Ga", 0.8333, 0.5, 0.1587], ["Ga", 0.0, 0.8333, 0.1587], ["Ga", 1.0, 0.3333, 0.1587], ["N", 0.0, 0.5, 0.1717], ["N", 0.1667, 0.8333, 0.1717], ["N", 0.0, 0.0, 0.1717], ["N", 0.1667, 0.3333, 0.1717], ["N", 0.3333, 0.6667, 0.1717], ["N", 0.3333, 0.1667, 0.1717], ["N", 0.5, 0.5, 0.1717], ["N", 0.6667, 0.8333, 0.1717], ["N", 0.5, 0.0, 0.1717], ["N", 0.6667, 0.3333, 0.1717], ["N", 0.8333, 0.6667, 0.1717], ["N", 0.8333, 0.1667, 0.1717], ["Ga", 0.0, 0.5, 0.2116], ["Ga", 0.1667, 0.8333, 0.2116], ["Ga", 0.0, 0.0, 0.2116], ["Ga", 0.1667, 0.3333, 0.2116], ["Ga", 0.3333, 0.6667, 0.2116], ["Ga", 0.3333, 0.1667, 0.2116], ["Ga", 0.5, 0.5, 0.2116], ["Ga", 0.6667, 0.8333, 0.2116], ["Ga", 0.5, 0.0, 0.2116], ["Ga", 0.6667, 0.3333, 0.2116], ["Ga", 0.8333, 0.6667, 0.2116], ["Ga", 0.8333, 0.1667, 0.2116], ["N", 0.1667, 0.6667, 0.2246], ["N", 0.3333, 1.0, 0.2246], ["N", 0.1667, 0.1667, 0.2246], ["N", 0.3333, 0.5, 0.2246], ["N", 0.5, 0.8333, 0.2246], ["N", 0.5, 0.3333, 0.2246], ["N", 0.6667, 0.6667, 0.2246], ["N", 0.8333, 1.0, 0.2246], ["N", 0.6667, 0.1667, 0.2246], ["N", 0.8333, 0.5, 0.2246], ["N", 0.0, 0.8333, 0.2246], ["N", 1.0, 0.3333, 0.2246], ["H", 0.3333, 1.0, 0.2454], ["H", 0.1667, 0.1667, 0.2454], ["H", 0.3333, 0.5, 0.2454], ["H", 0.5, 0.8333, 0.2454], ["H", 0.6667, 0.6667, 0.2454], ["H", 0.6667, 0.1667, 0.2454], ["H", 0.8333, 0.5, 0.2454], ["H", 0.0, 0.8333, 0.2454], ["H", 1.0, 0.3333, 0.2454], ["Zn", 0.8871, 0.3105, 0.696], ["Si", 0.1849, 0.1772, 0.8772], ["O", 0.8368, 0.6598, 0.6087], ["Zn", 0.8474, 0.8284, 0.947], ["O", 0.4052, 0.0181, 0.7701], ["Zn", 0.346, 0.0547, 0.7335], ["O", 0.9631, 0.5702, 0.8293], ["O", 0.1216, 0.306, 0.7037], ["O", 0.023, 0.0138, 0.609], ["Zn", 0.181, 0.1909, 0.6206], ["O", 0.6647, 0.308, 0.6077], ["Zn", 0.0408, 0.8773, 0.6405], ["O", 0.6526, 0.134, 0.9075], ["O", 0.7207, 0.0364, 0.7717], ["Zn", 0.512, 0.304, 0.8438], ["Zn", 0.8499, 0.5539, 0.8623], ["O", 0.8577, 0.6395, 0.7119], ["Zn", 0.0968, 0.0327, 0.7915], ["O", 0.2193, 0.8531, 0.7249], ["Zn", 0.0351, 0.6802, 0.7225], ["Zn", 0.2822, 0.8934, 0.6873], ["Zn", 0.1559, 0.0821, 0.9408], ["O", 0.5182, 0.4985, 0.7698], ["O", 0.4875, 0.2214, 0.6604], ["O", 0.8432, 0.197, 0.9621], ["O", 0.5154, 0.4784, 0.9646], ["Zn", 0.6046, 0.7603, 0.8925], ["O", 0.1277, 0.3278, 0.963], ["O", 0.2033, 0.8813, 0.9611], ["O", 0.6182, 0.3002, 0.9624], ["O", 0.554, 0.2859, 0.7795], ["Zn", 0.5311, 0.9496, 0.7815], ["Zn", 0.9859, 0.3378, 0.6229], ["O", 0.9768, 0.2932, 0.662], ["O", 0.5708, 0.4967, 0.7114], ["O", 0.656, 0.8481, 0.6979], ["O", 0.6043, 0.4752, 0.8188], ["O", 0.8351, 0.1546, 0.6096], ["Zn", 0.1282, 0.1748, 0.7302], ["O", 0.9887, 0.468, 0.9617], ["Si", 0.2727, 0.6206, 0.6869], ["O", 0.5182, 0.3707, 0.9185], ["O", 0.8505, 0.7314, 0.8577], ["Zn", 0.7288, 0.6294, 0.7389], ["Zn", 0.2847, 0.6406, 0.925], ["O", 0.2116, 0.1909, 0.9091], ["O", 0.4643, 0.0563, 0.7018], ["O", 0.1735, 0.8548, 0.6091], ["O", 0.56, 0.5741, 0.879], ["O", 0.3461, 0.2011, 0.9615], ["Si", 0.4957, 0.337, 0.9507], ["Zn", 0.4043, 0.3894, 0.7375], ["O", 0.0616, 0.0299, 0.8632], ["Zn", 0.5402, 0.7833, 0.73], ["O", 0.4077, 0.1318, 0.8202], ["O", 0.4318, 0.7646, 0.7625], ["O", 0.3379, 0.2674, 0.8631], ["O", 0.3474, 0.1894, 0.6087], ["Zn", 0.8591, 0.9163, 0.6932], ["Si", 0.5707, 0.1596, 0.6788], ["Zn", 0.1493, 0.6386, 0.8486], ["Si", 0.1324, 0.3262, 0.6718], ["O", 0.7688, 0.7767, 0.9112], ["Zn", 0.6842, 0.5651, 0.9078], ["O", 0.3414, 0.9463, 0.913], ["O", 0.4743, 0.9072, 0.8195], ["O", 0.6169, 0.0643, 0.6601], ["Zn", 0.8122, 0.9651, 0.7514], ["Zn", 0.3397, 0.0228, 0.626], ["O", 0.3289, 0.763, 0.6683], ["O", 0.2735, 0.1539, 0.7758], ["O", 0.3021, 0.6531, 0.6099], ["Zn", 0.6789, 0.6821, 0.6277], ["Zn", 0.2591, 0.757, 0.7555], ["Si", 0.1958, 0.8535, 0.9279], ["Zn", 0.7264, 0.4838, 0.6898], ["Zn", 0.1212, 0.4389, 0.7317], ["Zn", 0.0953, 0.3181, 0.7845], ["O", 0.5374, 0.6779, 0.6531], ["Zn", 0.9421, 0.851, 0.8896], ["O", 0.2249, 0.9821, 0.6603], ["Si", 0.0989, 0.3934, 0.8906], ["O", 0.5348, 0.9746, 0.9638], ["O", 0.0195, 0.1416, 0.804], ["Zn", 0.5416, 0.3505, 0.6279], ["Si", 0.5218, 0.8266, 0.9531], ["Zn", 0.9703, 0.1306, 0.8433], ["O", 0.8547, 0.6643, 0.9608], ["O", 0.0187, 0.6798, 0.6482], ["Zn", 0.5584, 0.8633, 0.6645], ["Zn", 0.9722, 0.6596, 0.7941], ["O", 0.7442, 0.4999, 0.6495], ["O", 0.482, 0.9957, 0.6087], ["Zn", 0.3742, 0.5514, 0.6286], ["O", 0.5773, 0.7348, 0.8211], ["O", 0.6582, 0.8223, 0.9644], ["Zn", 0.5417, 0.6823, 0.7827], ["O", 0.8231, 0.5092, 0.9038], ["Zn", 0.7157, 0.3069, 0.8924], ["O", 0.9899, 0.0011, 0.9626], ["Zn", 0.6572, 0.1567, 0.945], ["Zn", 0.3401, 0.9499, 0.8348], ["Zn", 0.9401, 0.5845, 0.9362], ["Zn", 0.5542, 0.6259, 0.689], ["O", 0.1982, 0.2377, 0.6589], ["O", 0.2115, 0.3601, 0.7537], ["O", 0.1848, 0.83, 0.8539], ["O", 0.8821, 0.8924, 0.6561], ["Zn", 0.8208, 0.1435, 0.801], ["O", 0.5071, 0.4989, 0.6109], ["Zn", 0.8508, 0.9917, 0.626], ["Si", 0.4731, 0.7799, 0.8372], ["O", 0.319, 0.6483, 0.8389], ["Si", 0.8832, 0.5728, 0.6301], ["O", 0.7753, 0.5301, 0.7737], ["O", 0.138, 0.6855, 0.9234], ["O", 0.3104, 0.199, 0.7186], ["O", 0.2396, 0.4945, 0.664], ["Si", 0.6157, 0.4507, 0.7866], ["O", 0.9201, 0.3463, 0.733], ["O", 0.7094, 0.2958, 0.6904], ["O", 0.6898, 0.8405, 0.6083], ["O", 0.4987, 0.801, 0.9207], ["O", 0.9541, 0.006, 0.7263], ["O", 0.9946, 0.3288, 0.9175], ["O", 0.9448, 0.3513, 0.7937], ["O", 0.6988, 0.3571, 0.8564], ["O", 0.0186, 0.848, 0.8011], ["Zn", 0.8908, 0.4298, 0.7638], ["O", 0.1016, 0.2692, 0.8721], ["O", 0.1598, 0.3496, 0.6091], ["O", 0.8266, 0.1724, 0.8393], ["O", 0.3718, 0.6942, 0.9637], ["Si", 0.4059, 0.1462, 0.7872], ["O", 0.684, 0.7644, 0.7533], ["O", 0.0642, 0.6329, 0.7618], ["Zn", 0.6526, 0.6369, 0.8429], ["Zn", 0.3051, 0.1675, 0.6791], ["O", 0.1323, 0.5799, 0.704], ["O", 0.5399, 0.8507, 0.8672], ["Zn", 0.0329, 0.8457, 0.8395], ["Zn", 0.4981, 0.9578, 0.8954], ["O", 0.074, 0.8888, 0.9182], ["Zn", 0.3932, 0.4119, 0.8947], ["Zn", 0.1963, 0.7153, 0.6301], ["O", 0.3879, 0.6256, 0.7078], ["O", 0.2591, 0.488, 0.9023], ["Zn", 0.8917, 0.3683, 0.8346], ["Si", 0.993, 0.3279, 0.9505], ["O", 0.0381, 0.4661, 0.871], ["Zn", 0.6582, 0.1408, 0.6225], ["O", 0.9536, 0.4928, 0.6112]]}, "definitions": "The barrier for holes is the channel's valence edge less the insulator's, and that for electrons is the insulator's conduction edge less the channel's. By our own rule, the glass's valence edge passes over one filled level for every 20 anions, which in oxides usually puts it 0.2 to 0.7 eV under the highest, and with nitrogen can put it further. Its conduction edge passes over up to as many empty levels that are spread over fewer than ten atoms.", "run_times": ["r²SCAN and HSE06 on the channel's crystal (4 atoms): 11 s on 16 vCPUs (Intel Xeon).", "melt, quench and vibrations of the glass with PET-MAD, 6 runs (132 atoms): 2,754 to 3,947 s each on 4 vCPUs (AMD EPYC).", "r²SCAN relaxation of the glass in the DFT code, 6 runs (132 atoms): 155 to 936 s each on 16 vCPUs (AMD EPYC, Intel Xeon).", "levels of the glass in the DFT code, once with HSE06 and twice with dielectric-dependent PBE0, 6 runs (132 atoms): 481 to 1,036 s each on 16 vCPUs (AMD EPYC, Intel Xeon).", "melt and quench of the insulator on the channel with PET-MAD, 10 runs (320 atoms): 1,332 to 3,681 s each on 16 vCPUs (AMD EPYC).", "r²SCAN relaxation of the stack in the DFT code, 10 runs (410 atoms): 461 to 967 s each on 16 vCPUs (AMD EPYC, Intel Xeon)."]}